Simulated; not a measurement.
{"formula": "Rb3MoF7", "space_group": "Cm", "property": "refractive index and optical absorption", "method": {"name": "r²SCAN+U by independent particles, moved to HSE06's gap, without excitons, local fields, phonons or spin–orbit coupling", "program": "dft", "known_error": "We have no test on magnets, and in our tests on 54 other crystals with direct gaps over 1.2 eV, it missed the refractive index measured below the gap by 3% on average."}, "notes": ["In a magnet one shift for all transitions is crude, and those within an ion's own shell, which colour many such crystals, are missing.", "The onsets share the error of HSE06's gap. In our one test on a magnet of a 4d or 5d metal HSE06's gap was about 2 eV wider than the measured one, and in 44 magnetic insulators of 3d metals it missed by 0.7 eV on average.", "Coordinates of k are in the reciprocal axes of the conventional cell.", "The remaining notes are on the crystal's structure and ground state.", "The gap in r²SCAN+U may be too narrow, but a U on Mo or W can also open a gap in a crystal that is really a metal.", "r²SCAN+U can choose the wrong magnetic order, or give one to a crystal that really has none."], "caution": "Some of these results are doubtful; see the notes after them.", "structure": {"cell": {"a": 9.345, "b": 9.463, "c": 6.321, "beta": 134.06}, "sites": [["Rb", "2a", 0, 0, 0], ["Rb", "4b", 0.0379, 0.2588, 0.5596], ["Mo", "2a", 0.5183, 0, 1.0517], ["F", "2a", 0.2533, 0, 0.6224], ["F", "2a", 0.3569, 0, 0.1589], ["F", "2a", 0.6821, 0, 0.9479], ["F", "4b", 0.2233, 0.3766, 0.405], ["F", "4b", 0.447, 0.2044, 0.9232]], "relaxed_in": "r²SCAN+U (U = 2.7 eV on Mo)", "starting_structure": "a calculated one from the Alexandria database"}, "values": {"refractive_index_at_long_wavelengths": 1.52, "electronic_permittivity": 2.3, "refractive_index_at_589_nm": 1.53, "refractive_index_at_589_nm_by_polarisation": {"at 18° from a": 1.51, "at 62° from c": 1.54, "along b": 1.54}, "birefringence_at_long_wavelengths": 0.031, "birefringence_at_589_nm": 0.034, "abbe_number": 61, "onset_of_direct_absorption_at_1_per_μm_eV": 6.76, "onset_above_band_gap_eV": 2.6, "onset_of_direct_absorption_at_10_per_μm_eV": 7.61, "direct_absorption_at_589_nm_per_μm": 0, "efficiency_of_an_ideal_solar_cell_0.5_μm_thick_by_direct_absorption_percent": 0.0}, "ground_state": {"method": "r²SCAN+U", "program": "dft", "energy_above_hull_meV_per_atom": 0, "magnetic_order": "ferromagnetic", "kind_of_order_is_decided_in_this_method": false}, "notes_on_the_results": {"notes": ["Every transition is moved up by 0.37 eV, which makes the least direct gap 4.32 eV, as in HSE06. The band gap in HSE06 is 4.17 eV, and without a phonon or the flip of a spin nothing is absorbed between the two.", "The transition across r²SCAN+U's least direct gap, at the zone-boundary point k = (0.5, 0.5, −0.5), is forbidden or nearly so: its Kane energy 2|p|²/m is under 0.01 eV. No transition at that point up to 3.0 eV higher has a mean Kane energy of 1 eV.", "Direct absorption that is under 1 per μm, but can still matter in a thick piece, begins at the least direct gap of 4.32 eV.", "Some polarisation reaches 1 per μm at 6.20 eV, but from 6.37 to 6.75 eV none does, and only at 7.33 eV do they all. The first polarisation lies at 56° from c and the last along b, 90° apart. In between, the strongest absorption falls back to 0.22 per μm, at 6.42 eV.", "Up to 11 eV, the mean ε₂, smoothed by 0.1 eV, has peaks of 2.8 at 8.1 eV, 2.3 at 9.6 eV and 1.6 at 10.6 eV.", "A weaker band lies below the main absorption, and the onset at 1 per μm may be either's.", "The remaining notes are on the crystal's structure and ground state.", "The crystal's relaxation moved far from the starting structure.", "The magnetic order is undecided, since the lowest states are too close to rank with confidence.", "The gap depends on the order: in r²SCAN+U and on the same k-points, another state, with opposed spins and no net moment, has a gap that is 0.07 eV wider."]}, "run_times": {"this_property": ["HSE06 single point with band energies, 2 runs (11 atoms, 3×3×3 k-mesh, bands at 6 k-points, spin-polarised): 36 to 42 s each on 16 vCPUs (Intel Xeon).", "PBEsol+U single point, 2 runs (11 atoms, 16 k-points, spin-polarised): 11 to 13 s each on 4 vCPUs (Intel Xeon).", "PBEsol+U search for the lowest filling of the orbitals (11 atoms, 16 k-points, spin-polarised, light settings): 18 s on 4 vCPUs (Intel Xeon).", "r²SCAN+U single point with independent-particle optics (11 atoms, 192 k-points, 96-point k-mesh for the optics, 92 bands, k·p interpolation between the k-points, spin-polarised): 52 s on 16 vCPUs (Intel Xeon).", "r²SCAN+U single point with independent-particle optics (11 atoms, 192 k-points, 1 k-point for the optics, 27 empty bands, spin-polarised): 30 s on 16 vCPUs (AMD EPYC).", "Together these used 45 vCPU-minutes."]}}